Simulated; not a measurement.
{"formula": "Mo2RhIr", "space_group": "Pmm2", "property": "plasma frequency and Fermi velocity", "method": {"name": "r²SCAN", "program": "The DFT code and BoltzTraP2 26.3.1", "known_error": "In our tests on 28 metals, its plasma frequencies missed the measured ones by 13% in the median and were mostly too high, most of all in the magnets Fe and FeSn, at 1.7 and 2.6 times the measured."}, "notes": ["BoltzTraP2 interpolated the bands from 549 irreducible k-points. The sums over the Fermi surface are at 300 K, without spin–orbit coupling. The plasma frequency is Drude's, unscreened. All electrons are taken to have one mean free path λ, which isn't calculated. Correlations that make electrons heavier are left out."], "structure": {"cell": {"a": 2.748, "b": 4.421, "c": 4.81}, "sites": [["Mo", "1a", 0, 0, 0], ["Mo", "1b", 0, 0.5, 0.3425], ["Rh", "1c", 0.5, 0, 0.4944], ["Ir", "1d", 0.5, 0.5, 0.8442]], "relaxed_in": "r²SCAN", "starting_structure": "a calculated one from the Open Quantum Materials Database"}, "values": {"plasma_frequency_eV": 6.75, "rms_fermi_velocity_1e5_m_per_s": 6.1, "resistivity_times_mean_free_path_1e-16_ohm_m2": 6.89, "lowest_plasma_frequency_eV": 6.29, "highest_plasma_frequency_eV": 7.41, "resistivity_times_mean_free_path_along_best_axis_1e-16_ohm_m2": 5.59, "resistivity_times_mean_free_path_along_worst_axis_1e-16_ohm_m2": 7.85}, "ground_state": {"method": "r²SCAN", "program": "dft", "energy_above_hull_meV_per_atom": 0, "magnetic_order": "none"}, "notes_on_the_results": {"notes": ["The plasma frequency is 7.41 eV along a, 6.51 along c and 6.29 along b, with a root mean square of 6.75. On their own k-mesh, these sums have 0.68 states per eV and atom at the Fermi level.", "The resistivity times λ is 5.59 × 10⁻¹⁶ Ω m² along a, 7.74 along c and 7.85 along b, with a harmonic mean of 6.89."]}, "run_times": {"this_property": ["r²SCAN single point with band energies, 3 runs (4 atoms, 756 k-points): from 13 s (bands at 320 k-points) to 21 s (bands at 549 k-points) on 4 vCPUs (AMD EPYC), summing to 50 s.", "BoltzTraP2, band interpolation and Boltzmann transport, 2 runs (4 atoms, 7 bands): 14 s (549 irreducible k-points) and 15 s (208 irreducible k-points) on 4 vCPUs (AMD EPYC).", "Together these used 5.3 vCPU-minutes."]}}